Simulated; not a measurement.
{"formula": "AgHg2O2(NO3)", "space_group": "Pnma", "property": "electric field gradients and quadrupole couplings", "method": {"name": "r²SCAN+rVV10", "program": "dft", "known_error": "These runs use's own PAW data, which differ from the ground state's."}, "notes": ["The gradients are for atoms at rest. Vzz is the tensor's principal value of largest size. A coupling is the size of eQVzz/h, for the isotope's tabulated quadrupole moment Q (Stone, IAEA, INDC(NDS)-0833, 2021). A site's number counts its element's sites in the structure's order.", "Spin–orbit coupling is left out, which can move the gradients at and beside Hg. In our tests it moved some heavy elements' by next to nothing, and Bi's in Bi₂Se₃ by over half.", "We haven't compared a gradient at Hg with measurement, so the known error doesn't cover it.", "The remaining notes are on the crystal's structure and ground state.", "r²SCAN+rVV10 puts Cu's and Ag's filled d levels too high, so such a compound's gap is typically 0.8 to 1.5 eV too narrow, and can close."], "caution": "Some of these results are doubtful; see the notes after them.", "structure": {"cell": {"a": 6.039, "b": 6.719, "c": 12.431}, "sites": [["Ag", "4c", 0.2857, 0.25, 0.1505], ["Hg", "8d", 0.2055, 0.4992, 0.3971], ["N", "4c", 0.2941, 0.25, 0.6445], ["O", "4c", 0.1671, 0.25, 0.7235], ["O", "4c", 0.3305, 0.25, 0.3276], ["O", "4c", 0.395, 0.25, 0.9744], ["O", "8d", 0.1412, 0.5891, 0.1036]], "relaxed_in": "r²SCAN+rVV10", "starting_structure": "a measured one from the Crystallography Open Database"}, "values": {"sites": {"Ag": {"Vzz_1e21_V_per_m2": -12.1, "asymmetry": 0.58}, "Hg": {"Vzz_1e21_V_per_m2": -56.7, "asymmetry": 0.12, "Vzz_axis": "towards a neighbouring O", "isotope": "201Hg", "quadrupole_coupling_size_MHz": 530, "highest_NQR_line_MHz": 266}, "N": {"Vzz_1e21_V_per_m2": -0.74, "asymmetry": 0.29, "isotope": "14N", "quadrupole_coupling_size_MHz": 0.366, "highest_NQR_line_MHz": 0.301}, "O1": {"Vzz_1e21_V_per_m2": 20.4, "asymmetry": 0.91, "isotope": "17O", "quadrupole_coupling_size_MHz": 12.6, "highest_NQR_line_MHz": 3.38}, "O2": {"Vzz_1e21_V_per_m2": -10.7, "asymmetry": 0.38, "isotope": "17O", "quadrupole_coupling_size_MHz": 6.6, "highest_NQR_line_MHz": 1.93}, "O3": {"Vzz_1e21_V_per_m2": -12.7, "asymmetry": 0.5, "isotope": "17O", "quadrupole_coupling_size_MHz": 7.87, "highest_NQR_line_MHz": 2.26}, "O4": {"Vzz_1e21_V_per_m2": 20.8, "asymmetry": 0.83, "isotope": "17O", "quadrupole_coupling_size_MHz": 12.9, "highest_NQR_line_MHz": 3.5}}}, "ground_state": {"method": "r²SCAN+rVV10", "program": "dft", "energy_above_hull_meV_per_atom": 0, "magnetic_order": "none"}, "notes_on_the_results": {"notes": ["Among the atoms of Hg, Vzz lies along 4 different directions.", "Where the asymmetry is near 1, Vzz's sign and axis say little."]}, "run_times": {"this_property": ["r²SCAN+rVV10 single point with electric field gradients (36 atoms, 72 k-points): 80 s on 4 vCPUs (Intel Xeon)."]}}